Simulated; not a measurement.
{"formula": "Ag4Al3", "space_group": "Immm", "property": "relaxed structure and formation energy", "method": {"name": "r²SCAN", "program": "dft", "known_error": "On alloys and other crystals with few anions or none in our tests, it missed measured formation enthalpies by 0.05 eV per atom and volumes by 1.5% on average. Its competing phases and elements may have used any of our builds. Put on one zero, their energies agreed within 0.13 meV per atom in nine of ten, but about one magnetic run in fifty ended in another state."}, "notes": ["The hull is built from a list of measured and predicted phases of these elements, in the same method. Most of those were relaxed by a learned potential and then loosely by DFT, which in a few left the potential's cell as it was.", "In our tests the cohesive energies of 22 transition metals missed by 0.4 eV per atom on average, and a compound carries its elements' errors in proportion.", "The states at the Fermi level are averaged over about 0.1 eV.", "A label such as Ag1 counts that element's sites, in the structure's order.", "The formation energy is relative to fcc Ag and fcc Al.", "Our list of phases has no other structure of this formula, so none was compared."], "structure": {"cell": {"a": 3.001, "b": 3.87, "c": 19.688}, "sites": [["Ag", "4i", 0, 0, 0.149], ["Ag", "4i", 0, 0, 0.429], ["Al", "2a", 0, 0, 0], ["Al", "4i", 0, 0, 0.2876]], "relaxed_in": "r²SCAN", "before_relaxation": {"source": "a calculated one from the Alexandria database", "space_group": "Immm", "cell": {"a": 3.203, "b": 3.673, "c": 20.143}, "sites": [["Ag", "4i", 0, 0, 0.1506], ["Ag", "4i", 0, 0, 0.429], ["Al", "2a", 0, 0, 0], ["Al", "4i", 0, 0, 0.288]]}}, "values": {"formation_energy_eV_per_atom": -0.037, "energy_above_hull_meV_per_atom": 11, "cohesive_energy_eV_per_atom": 3.22, "band_gap_eV": 0.0, "states_at_fermi_level_per_eV_per_atom": 0.24, "unenhanced_sommerfeld_coefficient_mJ_per_K2_per_mol_of_atoms": 0.57, "density_g_per_cm3": 7.44, "volume_Å3_per_atom": 16.33, "magnetic_order": "none", "dimensions_of_bonding": 3, "is_polar": false, "nearest_neighbours_Å": {"Ag–Al": 2.73}, "neighbours": {"Ag1": "6 Al (1 at 2.73, 4 at 2.75 and 1 at 2.93 Å) and 6 Ag (4 at 2.89 and 2 at 3.00 Å) [cuboctahedron]", "Ag2": "5 Al (1 at 2.78 and 4 at 2.82 Å) and 7 Ag (1 at 2.80, 4 at 2.89 and 2 at 3.00 Å) [cuboctahedron]", "Al1": "10 Ag (8 at 2.82 and 2 at 2.93 Å) and 2 Al at 3.00 Å [cuboctahedron]", "Al2": "6 Ag (1 at 2.73, 4 at 2.75 and 1 at 2.78 Å) and 6 Al (4 at 2.86 and 2 at 3.00 Å) [cuboctahedron]"}, "lowest_mixture_of_other_formulas": [{"formula": "AgAl", "space_group": "Pmmn", "share_of_atoms": 0.714, "formation_energy_eV_per_atom": -0.043, "structure_is_from": "Alexandria"}, {"formula": "Ag3Al", "space_group": "R3", "share_of_atoms": 0.286, "formation_energy_eV_per_atom": -0.064, "structure_is_from": "the Materials Project"}], "energy_above_that_mixture_meV_per_atom": 11}, "notes_on_the_results": {"notes": ["DFT reaches this structure both by itself and after a learned potential has taken the relaxation's first steps. No distortion of lower symmetry was looked for, except any that an order of spins or orbitals brings, so the crystal may be unstable against one.", "No lower state came from starting with parallel spins."]}, "run_times": {"relaxation_and_ground_state": ["The learned potential PET-MAD, first guess at the structure, which DFT may not use (7 atoms): 13 s on 4 vCPUs (AMD EPYC).", "r²SCAN single point, 6 runs (7 atoms): from 8 s (288 k-points, light settings) to 17 s (800 k-points) on 4 vCPUs (AMD EPYC), summing to 66 s.", "r²SCAN relaxation, 2 runs (7 atoms): 7 s (392 k-points, 6 steps) and 13 s (800 k-points, 5 steps) on 16 vCPUs (AMD EPYC).", "r²SCAN relaxation (7 atoms, 144 k-points, 6 steps): 13 s on 4 vCPUs (AMD EPYC).", "r²SCAN single point with band energies (7 atoms, 392 k-points, bands at 370 k-points): 15 s on 16 vCPUs (AMD EPYC).", "Together these used 15 vCPU-minutes."]}}